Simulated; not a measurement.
{"formula": "Sc4AuSnO", "space_group": "Cmcm", "property": "Mössbauer parameters", "of": {"nucleus": "119Sn"}, "method": {"name": "r²SCAN", "program": "dft", "known_error": "In our tests its isomer shifts missed 27 measured ones by 0.12 mm/s on average, and its splittings were typically a quarter off, and too large for tin(II)."}, "notes": ["The parameters are for atoms at rest. Velocities are for the γ ray of 23.87 keV. The splitting has the sign of eQVzz, for the excited level's tabulated quadrupole moment Q of −132 mb (Stone, IAEA, INDC(NDS)-0833, 2021).", "The isomer shift is against CaSnO₃ or SnO₂, from the density at the nucleus by a straight line that is fitted to the measured shifts of 27 sites. How well it ranks similar crystals hasn't been tested.", "Spin–orbit coupling is left out, which can move the gradients at and beside Au and Sn. In our tests it moved some heavy elements' by next to nothing, and Bi's in Bi₂Se₃ by over half."], "values": {"sites": {"Sn": {"isomer_shift_mm_per_s": 1.77, "quadrupole_splitting_mm_per_s": 0.35, "Vzz_1e21_V_per_m2": -4.18, "asymmetry": 0.15, "Vzz_axis": "along b (towards a neighbouring Sc)"}}}, "structure": {"cell": {"a": 6.065, "b": 14.763, "c": 6.067}, "sites": [["Sc", "4c", 0, 0.067, 0.25], ["Sc", "4c", 0, 0.4108, 0.25], ["Sc", "8d", 0.25, 0.25, 0], ["Au", "4c", 0, 0.8813, 0.25], ["Sn", "4c", 0, 0.6076, 0.25], ["O", "4c", 0, 0.2555, 0.25]], "relaxed_in": "r²SCAN", "starting_structure": "a calculated one from the Alexandria database"}, "ground_state": {"method": "r²SCAN", "program": "dft", "energy_above_hull_meV_per_atom": 77, "magnetic_order": "none"}, "notes_on_the_results": {"notes": ["By Löwdin's projections, Sn's valence shell holds 1.43 s and 3.63 p electrons, of which the p orbital along the axis of Vzz holds 1.22 electrons, and the two across it 1.20 each on average. These counts move charge from anions to cations, so they compare only between sites with like neighbours, and to about 0.03 electron. In our tests an imbalance of under 0.2 electron followed the gradient poorly. In a few test crystals an s electron was worth about +3.6 mm/s of shift, and a p electron −0.4."]}, "run_times": {"this_property": ["r²SCAN single point with electric field gradients, 2 runs (14 atoms): 21 s (320 k-points) and 48 s (864 k-points) on 16 vCPUs (Intel Xeon).", "r²SCAN single point (14 atoms, 320 k-points, spin-polarised): 94 s on 16 vCPUs (Intel Xeon).", "Together these used 43 vCPU-minutes."]}}